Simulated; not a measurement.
{"title": "HCl breaking the last Si–Ge back bond of (*Ge)SiCl₃, on Ge(111), with one H on each top Ge atom", "sort": "cleavage of the last back bond", "process": "chemical etching, by neutral molecules or atoms in a vacuum, with no ions, light or solvent", "equation": "(*Ge)SiCl₃ + HCl(g) → *GeH + SiCl₄(g)", "notation": "A star marks an atom that is bound to the rest of the solid, a dot a dangling bond, and (g) one molecule or atom in the gas.", "surface": "Ge(111), with one H on each top Ge atom. In place of one H, a further Si atom with Cl, Cl and Cl was bound to the surface.", "molecules": ["HCl, hydrogen chloride"], "series": [{"series": "A molecule breaks one of a surface atom's bonds (the proton's relay: none; the surface: Ge(111), with one H on each top Ge atom; the site: 1; the bond: to *Ge (a back bond); the atom's end groups: Cl₃; the atom's bonds to the solid: 1; the added atom: Si)", "what_changes": "the etchant", "here": "HCl"}, {"series": "A molecule breaks one of a surface atom's bonds (the etchant: HCl; the proton's relay: none; the surface: Ge(111), with one H on each top Ge atom; the site: 1; the bond: to *Ge (a back bond); the atom's bonds to the solid: 1; the added atom: Si)", "what_changes": "the atom's end groups", "here": "Cl₃"}, {"series": "A molecule breaks one of a surface atom's bonds (the etchant: HX; the proton's relay: none; the surface: Ge(111), with one H on each top Ge atom; the site: 1; the bond: to *Ge (a back bond); the atom's end groups: X₃; the atom's bonds to the solid: 1; the added atom: Si)", "what_changes": "the halogen X", "here": "Cl"}], "method": {"slab": "The slab was cut from the bulk crystal, with 3 bilayers and an H-capped back. The lowest bilayer and its H are held. For this record DFT relaxed all but the 27 held atoms of the slab's 75 (Ge₅₄SiH₁₇Cl₃), in a periodic cell of 12.00 by 12.00 Å at 120° (1.25 nm²) that is 27.5 Å high. The cell's sides and the held atoms' places were set beforehand, with our DFT code, another plane-wave PAW code.", "dft": "Plane-wave PAW DFT in VASP 6.6.1, with a cutoff of 500 eV, a 2×2 mesh of k-points shifted from Γ by 0.5 and 0.5 of a step, Gaussian smearing of 0.01 eV and a dipole correction. Each gas is one molecule in a box, at the same cutoff. The PAW datasets are VASP's Cl_h, Ge_GW, Ge_d, H_GW and Si, whose projectors are applied in real space on slabs. Of an element's two, the one with the d shell as valence is for its atoms in the bonds that the search named, those that leave, those bound to N, O or F before the step, and a gas's. Structures were converged on r²SCAN+rVV10's own forces, to 0.045 eV/Å unless a doubt says otherwise, by our optimiser, in which a learned potential only chooses the next point. Each energy is then a single point from a fresh start, with its total moment held at a whole number. Where a closed shell on a slab had orbitals that polarise easily, or a narrow gap, a start with opposed moments was tried too, and a triplet if that won, if the gap was narrow or, in r²SCAN+rVV10, if one atom had filled and empty levels close together. A molecule with a small gap was tried at other total moments. Other methods began from r²SCAN+rVV10's moments, and on a slab kept an open shell's total. The lowest state is given, and that search can miss a lower one. The values in HSE06-D3(BJ), rev-vdW-DF2 and RPBE are such single points on r²SCAN+rVV10's structures, and not those methods' own minima or saddles. RPBE has no dispersion term, so can put a state that dispersion binds, as it does a large adsorbed molecule, far too high. Short launches in RPBE start each run, seed its spins, and print the charges of r²SCAN+rVV10's orbitals, which they then hold still. Their energies and forces, of which VASP can warn, aren't used. HSE06's exact exchange is on VASP's coarser grid (PRECFOCK = Fast), which by an estimate puts about 1% of such cases off by 0.02 to 0.05 eV, or over 10% of a small value.", "search": "Paths were searched with the potential PET-MAD (PET-MAD-S 1.6, learned from r²SCAN without spin), with D3(BJ) added. From 1 choice of reacting atoms it relaxed 98 poses with the bonds half made, tried to climb from 4 of them to saddles, and drove the bonds from 26 other starts, and found 7 paths, repeats included. 3 of the lowest paths were then tried in DFT. The record gives one that runs downhill from the gas if there is one, and otherwise the lowest, preferring those without side reactions. Each saddle has a negative curvature in DFT, and was followed down on both sides. A lower path, or another reaction altogether, may exist. Any barrier between the gas and the path's start wasn't searched for in DFT. Beside those counts, a second search from 23 new starts, with another learned potential, offered DFT two further paths. The path that is given came from it. The lowest product was also sought by a second search, from new starts.", "clusters": "A value “on a cluster” is the slab's in HSE06-D3(BJ), plus the named method's less HSE06-D3(BJ)'s on H10Cl4Ge4Si, which is cut from each structure around the reacting atoms, with H on its 9 cut bonds. A gas is its own cluster. Those runs are PySCF's, all-electron and scalar-relativistic (X2C), with density fitting and no counterpoise correction. The functionals are in x2c-TZVPPall with added diffuse functions, and the VV10 and rVV10 terms are evaluated on densities that were converged without them. Whatever the cluster leaves out, such as most of a molecule's binding by dispersion, stays the hybrid's. As a test of the cut, the change from r²SCAN+rVV10 to HSE06-D3(BJ) in the barrier differs by 0.03 eV between cluster and slab, or 2% of that value. In six steps of deposition, ωB97M-V's values on a cluster lay a mean 0.07 eV (6%) from its values on the whole slab in our DFT code, mostly binding more, and 0.19 eV (25%) for one adsorption.", "zero_point_terms": "They are harmonic, from the vibrations of 10 atoms at and around the reacting bonds, with all the others held. DFT's are from central differences of 0.03 Å, which soften the turning of an X–H, so that a free H₂'s or HF's reads up to about 200i cm⁻¹. "}, "known_errors": ["Where 17 saddles from the same search were set against experiments, mostly for small molecules on silicon and metals, r²SCAN+rVV10's energy from the gas was off by 0.38 eV on average (70% of their mean size), and too low in 16. Against seven measured activation energies of eliminations from silanes, halodisilanes and germanes in the gas, r²SCAN+rVV10 with zero-point terms was off by 0.18 eV on average (8%), and missed our mark on the changes between like reactions (0.28 eV off, or about 100% of their mean size). On those molecules ωB97M-V (7%) and CCSD(T) (5%) met our marks. The highest step of one atom's removal didn't predict the measured activation energies of eight whole etches of Si and SiO₂, and missed our mark. Three of those, all by halogens or their atoms, had a stage for which no path to a stable product was found, and the other five were off by 0.8 eV on average (about 80%). These checks, and any counts of repeated searches, are from calculations in our DFT code, another code. The quickest 26 of 28 steps that were searched afresh in both codes had the same sort of outcome, though in one a search found only a part of the path. Their r²SCAN+rVV10 barriers and other energies differed by a mean 0.018 eV (under 2%), and by at most 0.05 eV but for two reaction energies (0.13 and 0.28 eV), whose searches probably found different products. The other 2 weren't compared.", "In a random 44 steps with a whole barrier, a harder search from another seed moved that by a mean 0.04 eV (3%), and lowered no highest saddle by over 0.05 eV, but in two it found only a barrier 0.3 or 0.5 eV (5 or 48%) higher. Of eight with a partial or stray path, it lowered one by 1.05 eV (75% of those barriers' mean). Of 11 with no barrier, it gave a saddle in one. ", "Energies are electronic ones, extrapolated to no smearing, with no zero-point, thermal or entropy terms and no spin–orbit coupling. They hold for this slab and coverage, and the slab's size wasn't varied for this case."], "reacting_bonds": {"mechanism_searched": "The reacting Si atom gains Cl, and the Ge atom from which it parts gains H.", "site_and_mechanism": "directly", "bonds_to_form": ["Si72–Cl76", "Ge46–H77"], "bonds_to_break": ["Cl76–H77", "Si72–Ge46"]}, "outcome": "One saddle was found on the path.", "values": [{"quantity": "barrier", "definition": "The energy of the saddle less that of the path's start.", "eV": {"r²SCAN+rVV10": 1.93, "HSE06-D3(BJ)": 2.1, "rev-vdW-DF2": 1.78, "RPBE": 1.99, "ωB97M-V on a cluster": 2.27}, "agreement": "The slab's 3 methods with dispersion span 0.32 eV, or 17% of r²SCAN+rVV10's value.", "zero_point_term_to_add_eV": {"r²SCAN+rVV10": -0.04}}, {"quantity": "saddle's energy from the gas", "definition": "The energy of the saddle less that of the reactants apart. It's negative where the saddle lies below the gas's level.", "eV": {"r²SCAN+rVV10": 1.73, "HSE06-D3(BJ)": 1.86, "rev-vdW-DF2": 1.59, "RPBE": 2.08, "ωB97M-V on a cluster": 2.06}, "agreement": "The slab's 3 methods with dispersion agree on the sign, and span 0.27 eV, or 16% of r²SCAN+rVV10's value. RPBE, without dispersion, has the same sign as r²SCAN+rVV10.", "zero_point_term_to_add_eV": {"r²SCAN+rVV10": -0.03}}, {"quantity": "reverse barrier", "definition": "The energy of the saddle less that of the path's end.", "eV": {"r²SCAN+rVV10": 2.31, "HSE06-D3(BJ)": 2.28, "rev-vdW-DF2": 2.05, "RPBE": 2.7, "ωB97M-V on a cluster": 2.61}, "agreement": "The slab's 3 methods with dispersion span 0.26 eV, or 11% of r²SCAN+rVV10's value.", "zero_point_term_to_add_eV": {"r²SCAN+rVV10": -0.07}}, {"quantity": "largest rise", "definition": "Each method's own largest rise from one state to a later one, between the reactants and the products, among the states that it calculated. In r²SCAN+rVV10 it's from the path's start to the saddle.", "eV": {"r²SCAN+rVV10": 1.93, "HSE06-D3(BJ)": 2.1, "rev-vdW-DF2": 1.78, "RPBE": 2.08, "ωB97M-V on a cluster": 2.27}, "agreement": "The slab's 3 methods with dispersion span 0.32 eV, or 17% of r²SCAN+rVV10's value.", "zero_point_term_to_add_eV": {"r²SCAN+rVV10": -0.04}}, {"quantity": "adsorption energy", "definition": "The energy of the path's start less that of the reactants apart. It's negative where the gas binds, before it reacts. Only places near the reacting sites were searched.", "eV": {"r²SCAN+rVV10": -0.2, "HSE06-D3(BJ)": -0.24, "rev-vdW-DF2": -0.19, "RPBE": 0.08, "ωB97M-V on a cluster": -0.21}, "agreement": "The slab's 3 methods with dispersion agree on the sign, and span 0.05 eV, or 25% of r²SCAN+rVV10's value. RPBE, without dispersion, has the opposite sign to r²SCAN+rVV10.", "zero_point_term_to_add_eV": {"r²SCAN+rVV10": 0.02}}, {"quantity": "reaction energy", "definition": "The energy of the products apart less that of the reactants apart. It's negative where the step releases energy. The surface after was relaxed from this path's end, and may not be in its lowest form.", "eV": {"r²SCAN+rVV10": -0.33, "HSE06-D3(BJ)": -0.03, "rev-vdW-DF2": -0.19, "RPBE": -0.77, "ωB97M-V on a cluster": -0.19}, "agreement": "The slab's 3 methods with dispersion agree on the sign, and span 0.30 eV, or 91% of r²SCAN+rVV10's value. RPBE, without dispersion, has the same sign as r²SCAN+rVV10.", "zero_point_term_to_add_eV": {"r²SCAN+rVV10": 0.04}}, {"quantity": "reaction energy before anything leaves", "definition": "The energy of the path's end less that of the reactants apart.", "eV": {"r²SCAN+rVV10": -0.59, "HSE06-D3(BJ)": -0.42, "rev-vdW-DF2": -0.47, "RPBE": -0.63, "ωB97M-V on a cluster": -0.55}, "agreement": "The slab's 3 methods with dispersion agree on the sign, and span 0.17 eV, or 29% of r²SCAN+rVV10's value. RPBE, without dispersion, has the same sign as r²SCAN+rVV10.", "zero_point_term_to_add_eV": {"r²SCAN+rVV10": 0.04}}, {"quantity": "desorption energy of what leaves", "definition": "The energy of the products apart less that of the path's end. It includes the surface's relaxation afterwards, and no barrier to it was searched for.", "eV": {"r²SCAN+rVV10": 0.26, "HSE06-D3(BJ)": 0.4, "rev-vdW-DF2": 0.28, "RPBE": -0.15, "ωB97M-V on a cluster": 0.36}, "agreement": "The slab's 3 methods with dispersion agree on the sign, and span 0.14 eV, or 54% of r²SCAN+rVV10's value. RPBE, without dispersion, has the opposite sign to r²SCAN+rVV10.", "zero_point_term_to_add_eV": {"r²SCAN+rVV10": 0.0}}], "rate_constants": {"about": "log₁₀ of rates in s⁻¹ over one saddle at one site, by harmonic transition-state theory. Each takes its method's energies, and r²SCAN+rVV10's quantum vibrations of the atoms that the zero-point terms cover, with those under 50 cm⁻¹ raised to that. The spread is that of the methods with dispersion. It isn't the whole error, since tunnelling, other paths, anharmonic motion and the other atoms' entropy are left out. None is given where a barrier is too low for the theory, or from a molecule that the method binds by under 3kT. They haven't been checked against measurements, and aren't rates of growth or etching.", "tables": [{"of": "From the gas over the saddle. It's for a free site and an ideal gas at 1 Torr, and holds while adsorbed molecules mostly desorb again. None is given where they would mostly fill the site.", "rates": [{"celsius": 25, "log10_per_second": {"r²SCAN+rVV10": -26.1, "HSE06-D3(BJ)": -28.3, "rev-vdW-DF2": -23.7, "RPBE": -32.0, "ωB97M-V on a cluster": -31.7}, "spread_in_decades": 8.0}, {"celsius": 250, "log10_per_second": {"r²SCAN+rVV10": -13.7, "HSE06-D3(BJ)": -15.0, "rev-vdW-DF2": -12.4, "RPBE": -17.1, "ωB97M-V on a cluster": -16.9}, "spread_in_decades": 4.5}, {"celsius": 600, "log10_per_second": {"r²SCAN+rVV10": -7.0, "HSE06-D3(BJ)": -7.8, "rev-vdW-DF2": -6.2, "RPBE": -9.1, "ωB97M-V on a cluster": -9.0}, "spread_in_decades": 2.8}]}, {"of": "From the path's start over the saddle. The molecule can desorb instead, so this doesn't rank gases by how readily they react.", "rates": [{"celsius": 25, "log10_per_second": {"r²SCAN+rVV10": -20.7, "HSE06-D3(BJ)": -23.6, "rev-vdW-DF2": -18.2, "RPBE": null, "ωB97M-V on a cluster": -26.6}, "spread_in_decades": 8.4}, {"celsius": 250, "log10_per_second": {"r²SCAN+rVV10": -7.3, "HSE06-D3(BJ)": -8.9, "rev-vdW-DF2": -5.9, "RPBE": null, "ωB97M-V on a cluster": -10.6}, "spread_in_decades": 4.7}]}, {"of": "Backwards from the path's end over the saddle. The molecule can desorb instead, so this doesn't rank gases by how readily they react.", "rates": [{"celsius": 25, "log10_per_second": {"r²SCAN+rVV10": -25.3, "HSE06-D3(BJ)": -24.7, "rev-vdW-DF2": -20.9, "RPBE": null, "ωB97M-V on a cluster": -30.3}, "spread_in_decades": 9.4}, {"celsius": 250, "log10_per_second": {"r²SCAN+rVV10": -8.9, "HSE06-D3(BJ)": -8.6, "rev-vdW-DF2": -6.4, "RPBE": null, "ωB97M-V on a cluster": -11.7}, "spread_in_decades": 5.3}, {"celsius": 600, "log10_per_second": {"r²SCAN+rVV10": -0.1, "HSE06-D3(BJ)": 0.1, "rev-vdW-DF2": 1.4, "RPBE": null, "ωB97M-V on a cluster": -1.8}, "spread_in_decades": 3.2}]}]}, "notes": ["A separate search over sites and conformers found no product of this equation alone that lies more than 0.05 eV below this path's."], "states": {"about": "All of these are r²SCAN+rVV10's, unless a key names another method. An atom's number is its place in the cell, and a bonded neighbour is any atom within about 1.3 times the sum of the covalent radii, which at a saddle can be a mere contact. Energies count from the surface before the step, with any arriving gas far away. An imaginary wavenumber is from DFT's curvature along a direction that the optimiser's model gave, so its size is roughly a lower limit. Stiff vibrations are the harmonic ones above 1300 cm⁻¹, of the atoms around the reacting bonds alone. A slab's gap and edges are those of the whole thin slab at its k-points, surface states and underside included, so they aren't the material's own. Those points omit Γ, so they can overstate even the slab's gap, and serve only to compare states. Where a molecule has no bound empty level, its LUMO is a state of its box. The dipole is the whole cell's, and is positive where its positive end is on top. Bader's charges are left out where their basins were doubtful, and on a slab with covalent bonds between like atoms, where their signs can mislead. Hirshfeld's are on another scale, and are usually several times smaller. ", "in_order": [{"state": "the surface before the step", "is": "a minimum", "lengths_Å": {"Si72–Ge46": 2.37}, "bonded_neighbours_Å": {"Ge46": "Si72 2.37, Ge39 2.44, Ge40 2.45, Ge37 2.45", "Si72": "Cl75 2.05, Cl73 2.05, Cl74 2.05, Ge46 2.37"}, "hirshfeld_charges_e": {"Ge46": -0.02, "Si72": 0.26}, "gap_eV": {"r²SCAN+rVV10": 1.49, "HSE06-D3(BJ)": 1.82}, "band_edges_from_the_vacuum_eV": {"r²SCAN+rVV10": {"highest_filled": -4.97, "lowest_empty": -3.48}, "HSE06-D3(BJ)": {"highest_filled": -5.17, "lowest_empty": -3.34}}, "dipole_e_Å": -0.19}, {"state": "the arriving gas", "is": "a molecule of HCl", "lengths_Å": {"Cl76–H77": 1.28}, "stiff_vibrations_per_cm": [2979], "bonded_neighbours_Å": {"Cl76": "H77 1.28", "H77": "Cl76 1.28"}, "hirshfeld_charges_e": {"Cl76": -0.11, "H77": 0.11}, "homo_lumo_gap_eV": {"r²SCAN+rVV10": 7.79, "HSE06-D3(BJ)": 8.3}}, {"state": "the path's start", "is": "a minimum", "energy_eV": -0.2, "lengths_Å": {"Si72–Cl76": 4.68, "Ge46–H77": 4.83, "Cl76–H77": 1.28, "Si72–Ge46": 2.37}, "stiff_vibrations_per_cm": [2900], "bonded_neighbours_Å": {"Ge46": "Si72 2.37, Ge39 2.45, Ge40 2.45, Ge37 2.45", "Si72": "Cl75 2.05, Cl73 2.05, Cl74 2.06, Ge46 2.37", "Cl76": "H77 1.28", "H77": "Cl76 1.28"}, "hirshfeld_charges_e": {"Ge46": -0.02, "Si72": 0.26, "Cl76": -0.08, "H77": 0.08}, "gap_eV": {"r²SCAN+rVV10": 1.49, "HSE06-D3(BJ)": 1.82}, "dipole_e_Å": -0.23}, {"state": "the saddle", "is": "a saddle", "energy_eV": 1.73, "lengths_Å": {"Si72–Cl76": 2.7, "Ge46–H77": 1.95, "Cl76–H77": 1.77, "Si72–Ge46": 2.86}, "angles_deg": {"H77–Cl76–Si72": 37, "Ge46–Si72–Cl76": 81, "Cl76–H77–Ge46": 152, "Si72–Ge46–H77": 34}, "imaginary_wavenumber_per_cm": 775, "stiff_vibrations_per_cm": [1380], "bonded_neighbours_Å": {"Ge46": "H77 1.95, Ge40 2.46, Ge37 2.46, Ge39 2.46, Si72 2.86", "Si72": "H77 1.66, Cl74 2.03, Cl73 2.03, Cl75 2.07, Cl76 2.70, Ge46 2.86", "Cl76": "Si72 2.70", "H77": "Si72 1.66, Ge46 1.95"}, "hirshfeld_charges_e": {"Ge46": 0.06, "Si72": 0.31, "Cl76": -0.19, "H77": -0.03}, "gap_eV": {"r²SCAN+rVV10": 1.2, "HSE06-D3(BJ)": 1.55}, "dipole_e_Å": -0.43}, {"state": "the path's end", "is": "a minimum", "energy_eV": -0.59, "lengths_Å": {"Si72–Cl76": 2.02, "Ge46–H77": 1.54, "Cl76–H77": 3.11, "Si72–Ge46": 4.63}, "stiff_vibrations_per_cm": [2087], "bonded_neighbours_Å": {"Ge46": "H77 1.54, Ge39 2.43, Ge40 2.43, Ge37 2.44", "Si72": "Cl74 2.02, Cl76 2.02, Cl73 2.02, Cl75 2.02", "Cl76": "Si72 2.02", "H77": "Ge46 1.54"}, "hirshfeld_charges_e": {"Ge46": 0.04, "Si72": 0.35, "Cl76": -0.06, "H77": -0.08}, "gap_eV": {"r²SCAN+rVV10": 1.48, "HSE06-D3(BJ)": 1.82}, "dipole_e_Å": 0.01}, {"state": "the surface after the step", "is": "a minimum", "lengths_Å": {"Ge46–H77": 1.54}, "stiff_vibrations_per_cm": [2037], "bonded_neighbours_Å": {"Ge46": "H77 1.54, Ge39 2.44, Ge40 2.44, Ge37 2.44", "H77": "Ge46 1.54"}, "hirshfeld_charges_e": {"Ge46": 0.05, "H77": -0.06}, "gap_eV": {"r²SCAN+rVV10": 1.49, "HSE06-D3(BJ)": 1.82}, "band_edges_from_the_vacuum_eV": {"r²SCAN+rVV10": {"highest_filled": -4.69, "lowest_empty": -3.2}, "HSE06-D3(BJ)": {"highest_filled": -4.87, "lowest_empty": -3.05}}, "dipole_e_Å": 0.0}, {"state": "the leaving gas", "is": "a molecule of SiCl₄", "lengths_Å": {"Si72–Cl76": 2.02}, "bonded_neighbours_Å": {"Si72": "Cl73 2.02, Cl76 2.02, Cl74 2.02, Cl75 2.02", "Cl76": "Si72 2.02"}, "hirshfeld_charges_e": {"Si72": 0.34, "Cl76": -0.09}, "homo_lumo_gap_eV": {"r²SCAN+rVV10": 7.12, "HSE06-D3(BJ)": 7.91}}]}, "structures": {"about": "Positions in Å of the reacting groups and the atoms that hold them, with the vacuum along +z. The minima and saddles are r²SCAN+rVV10's. The slab is periodic in its plane, so two bonded atoms may be printed a cell apart.", "the path's start": "Ge37 1.99 8.09 14.07; Ge39 4.00 4.59 14.08; Ge40 6.02 8.09 14.08; Ge46 4.00 6.92 14.82; Si72 4.00 6.94 17.20; Cl73 2.36 5.98 17.97; Cl74 5.64 5.96 17.97; Cl75 4.02 8.84 17.96; Cl76 4.04 2.45 18.49; H77 4.16 3.72 18.45", "the saddle": "Ge37 1.98 8.11 14.14; Ge39 4.01 4.57 14.14; Ge40 6.04 8.10 14.14; Ge46 4.01 6.92 14.87; Si72 4.02 7.26 17.71; Cl73 2.27 7.05 18.72; Cl74 5.75 7.05 18.74; Cl75 4.02 9.30 17.33; Cl76 4.02 4.57 17.59; H77 4.02 6.03 16.60", "the path's end": "Ge37 2.00 8.08 14.04; Ge39 4.01 4.62 14.05; Ge40 6.01 8.09 14.07; Ge46 4.00 6.93 14.82; Si72 4.55 6.92 19.42; Cl73 2.57 7.17 19.07; Cl74 4.88 6.92 21.41; Cl75 5.58 8.44 18.57; Cl76 5.17 5.17 18.63; H77 3.97 6.92 16.36"}, "run_times": ["relaxations with the learned potential PET-MAD and D3(BJ) (75 atoms): 58 s on 8 vCPUs (AMD EPYC).", "search for the step's paths with the learned potential PET-MAD and D3(BJ) (77 atoms): 2,796 s on 16 vCPUs (AMD EPYC).", "starts for a second search with the learned potential PET-MAD and D3(BJ) (77 atoms): 283 s on 8 vCPUs (AMD EPYC).", "searches for saddles and their ends with a learned potential, and not DFT (77 atoms): 37 s on one shared H100.", "single points on a second search's paths with the learned potential PET-MAD and D3(BJ) (77 atoms): 69 s on 4 vCPUs (AMD EPYC).", "search for the lowest product with the learned potential PET-MAD and D3(BJ) (77 atoms): 75 s on 16 vCPUs (Intel Xeon).", "first guesses at the step's saddles with the learned potential PET-MAD and D3(BJ) (77 atoms): 136 s on 16 vCPUs (Intel Xeon).", "relaxations with a learned potential, and not DFT (72 atoms): 12 s on one shared H100.", "checks of the proposed structures with the learned potential PET-MAD and D3(BJ) (77 atoms): 35 s on 8 vCPUs (Intel Xeon).", "single points of a molecule or a capped cluster in HSE06-D3(BJ), ωB97M-V, r²SCAN+rVV10, in a triple-zeta basis, in PySCF, 4 runs (17 to 19 atoms): 126 to 149 s each on 16 vCPUs (AMD EPYC, Intel Xeon).", "single points of a molecule or a capped cluster in HSE06-D3(BJ), ωB97M-V, r²SCAN+rVV10, in a triple-zeta basis, in PySCF, 3 runs (2 to 14 atoms): 6 to 70 s each on 8 vCPUs (AMD EPYC)."]}